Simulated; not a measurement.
{"formula": "C12H15N5O3", "space_group": "P-1", "property": "refractive index and optical absorption", "method": {"name": "r²SCAN+rVV10 by independent particles, moved to HSE06's gap, without excitons, local fields, phonons or spin–orbit coupling", "program": "dft", "known_error": "In our tests on three crystals of molecules or rare-gas atoms the refractive index was 6 to 9% too high, partly because their relaxed cells are denser than the measured ones."}, "notes": ["Local fields, which are strong in a molecule or a molecular ion, would lower the index most along its bonds, and can halve the birefringence, though they hardly changed a carbonate's.", "The onsets rest on HSE06's gap, which is too narrow in such crystals, and leave out excitons, which lower a real edge and so take back much of that error, or reverse it. In our two tests, that gap lay 0.3 and 0.4 eV above the measured edge of absorption.", "Coordinates of k are in the reciprocal axes of the conventional cell.", "The remaining notes are on the crystal's structure and ground state.", "In a crystal of molecules, the gap in r²SCAN+rVV10 was typically 35 to 45% narrower than by G₀W₀ in our tests."], "structure": {"cell": {"a": 7.874, "b": 9.302, "c": 9.558, "alpha": 69.62, "beta": 70.52, "gamma": 81.28}, "sites": [["C", "2i", 0.0107, 0.2993, 0.4034], ["C", "2i", 0.0628, 0.6751, 0.0379], ["C", "2i", 0.1748, 0.8648, 0.1088], ["C", "2i", 0.1864, 0.9066, 0.8358], ["C", "2i", 0.2575, 0.0106, 0.0547], ["C", "2i", 0.2975, 0.0685, 0.1621], ["C", "2i", 0.3051, 0.0961, 0.8947], ["C", "2i", 0.2956, 0.5889, 0.5059], ["C", "2i", 0.3299, 0.1275, 0.6222], ["C", "2i", 0.3813, 0.2162, 0.0875], ["C", "2i", 0.4207, 0.2878, 0.9268], ["C", "2i", 0.4295, 0.2823, 0.1806], ["H", "2i", -0.0039, 0.6408, 0.1631], ["H", "2i", 0.0353, 0.3813, 0.2858], ["H", "2i", -0.0329, 0.6882, 0.974], ["H", "2i", 0.0538, 0.3436, 0.4768], ["H", "2i", 0.0821, 0.1907, 0.3978], ["H", "2i", 0.1679, 0.5893, 0.0093], ["H", "2i", 0.2055, 0.8148, 0.419], ["H", "2i", 0.2216, 0.7688, 0.598], ["H", "2i", 0.2473, 0.5435, 0.436], ["H", "2i", 0.2779, 0.0735, 0.5618], ["H", "2i", 0.2793, 0.2458, 0.6029], ["H", "2i", 0.2873, 0.5042, 0.6204], ["H", "2i", 0.4337, 0.6226, 0.4427], ["H", "2i", 0.4766, 0.124, 0.5806], ["H", "2i", 0.4855, 0.3974, 0.8725], ["O", "2i", 0.1312, 0.7778, 0.2442], ["O", "2i", 0.1497, 0.8614, 0.7437], ["O", "2i", 0.2675, 0.0016, 0.3058], ["N", "2i", 0.1428, 0.8223, 0.9927], ["N", "2i", 0.1843, 0.7269, 0.5266], ["N", "2i", 0.2704, 0.0418, 0.7898], ["N", "2i", 0.3844, 0.2313, 0.8303], ["N", "2i", 0.4699, 0.336, 0.2574]], "relaxed_in": "r²SCAN+rVV10", "starting_structure": "a measured one from the Crystallography Open Database"}, "values": {"refractive_index_at_long_wavelengths": 1.76, "electronic_permittivity": 3.08, "refractive_index_at_589_nm": 1.81, "refractive_index_at_589_nm_by_polarisation": {"at 35° from a": 1.51, "at 48° from b": 1.84, "at 21° from c": 2.04}, "birefringence_at_long_wavelengths": 0.456, "birefringence_at_589_nm": 0.531, "abbe_number": 19, "onset_of_direct_absorption_at_1_per_μm_eV": 4.02, "onset_above_band_gap_eV": 0.05, "onset_of_direct_absorption_at_10_per_μm_eV": 4.02, "direct_absorption_at_589_nm_per_μm": 0, "efficiency_of_an_ideal_solar_cell_0.5_μm_thick_by_direct_absorption_percent": 0.0}, "ground_state": {"method": "r²SCAN+rVV10", "program": "dft", "energy_above_hull_meV_per_atom": 178, "magnetic_order": "none"}, "notes_on_the_results": {"notes": ["Every transition is moved up by 0.76 eV, which makes the least direct gap 4.02 eV, as in HSE06. The band gap in HSE06 is 3.96 eV, and without phonons nothing is absorbed between the two.", "The transition across r²SCAN+rVV10's least direct gap, at a point near k = (0.22, 0.42, 0.39), is weak: its Kane energy 2|p|²/m is 0.70 eV, as a mean over polarisations. The first transition at that point whose mean Kane energy is 1 eV or more lies 0.49 eV higher. But absorption is strong just above that gap, so the transition across the least direct gap doesn't describe the edge.", "Some polarisation reaches 1 per μm at 4.02 eV, and at 5.27 eV all of them do, a spread of 1.25 eV. The first polarisation lies at 32° from c and the last at 45° from a, 76° apart.", "Up to 11 eV, the mean ε₂, smoothed by 0.1 eV, has 7 peaks, of which the lowest in energy and the most prominent are 1.9 at 4.1 eV, 3.2 at 4.5 eV, 4.5 at 5.4 eV and 4.4 at 6.3 eV."]}, "run_times": {"this_property": ["HSE06 single point with band energies (70 atoms, 12 k-points, bands at 7 k-points): 23 s on 32 vCPUs (AMD EPYC).", "r²SCAN+rVV10 single point with independent-particle optics (70 atoms, 36 k-points, 264 bands, k·p interpolation between the k-points): 44 s on 16 vCPUs (AMD EPYC).", "r²SCAN+rVV10 single point with independent-particle optics (70 atoms, 36 k-points, 1 k-point for the optics, 95 empty bands): 38 s on 16 vCPUs (AMD EPYC).", "Together these used 34 vCPU-minutes."]}}